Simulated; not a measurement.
{"material": "amorphous Ta₂₁La₁₉Al₇Te₅₃ oxide", "family": "optical oxide films and glasses", "design": {"base": "Te", "second": "Al", "second_percent": 7, "third": "Ta", "third_percent": 21, "fourth": "La", "fourth_percent": 19}, "nominal_atomic_percent": {"Al": 2.35, "La": 6.39, "O": 66.39, "Ta": 7.06, "Te": 17.82}, "method": "One cell of this glass, which learned potentials quenched from the melt and DFT then relaxed. One cell's values scatter about the glass's. Springs kept the hot anions from pairing. So fast a quench leaves more disorder than a real glass has, and the composition may really crystallise or unmix. VASP then calculated the cells in r²SCAN+rVV10 at one k-point, without spin. A cell counts as relaxed if no force is over 0.15 eV/Å. A learned potential proposes how the ions follow a strain or a field, and directions in which it slides are pinned. That can leave one cell's modulus a fifth too high. The moduli are Voigt's averages, an upper bound. Neighbours are counted within 1.32 times the cation's usual distance to its three nearest anions, and their means are over the cations. The mean bond length averages each kind of bond's median. The formation energy is from the elements' crystals and molecules, whose runs had their own cutoff and k-meshes, with no correction. The electrons' responses are plain r²SCAN's. The spectrum is of independent electrons on a finer mesh, with the empty bands raised by HSE06's shift. Tauc's line is fitted where α is 30,000 to 200,000 per cm, and no gap is given where it ends well below the cells' lowest transitions. The index is at 633 nm, from ε∞ in a finite field, with that spectrum's dispersion.", "check_against_measurements": {"summary": "Against measurements on dense films and bulk glasses of oxides and oxynitrides, this method's mean error, and its root-mean-square error in a change, were: density 1% low and 5% (45 cases); Young's modulus 18% low and 21% (29 cases); index 1% high and 3% (34 cases); dielectric constant κ 3% low and 37% (76 cases); Tauc gap 13% low and 23% (31 cases, and 1 with no value). Over amorphous materials of all sorts, they were 1% high and 2% for 50 bond lengths, and 1% high and 13% for 53 coordination numbers. No formation energy or thermal conductivity was compared.", "properties": {"density": {"bar": "met", "least_change_taken_as_resolved": "12%"}, "Young's modulus": {"bar": "missed, with an error in a change of 21% (23% among films), against a bar of 11% and 64% for predicting no change", "least_change_taken_as_resolved": "26%"}, "refractive index": {"bar": "missed, with an error in a change of 4.1% among films, against a bar of 3.5% and 19% for predicting no change", "least_change_taken_as_resolved": "7%"}, "dielectric constant κ": {"bar": "missed, with an error in a change of 37% (45% among films), against a bar of 15% and 90% for predicting no change", "least_change_taken_as_resolved": "57%"}, "Tauc gap": {"bar": "missed, with an error in a change of 23%, against a bar of 9% and 39% for predicting no change", "least_change_taken_as_resolved": "26%"}, "mean bond length": {"bar": "missed, with an error in a change of 2.7% among films, against a bar of 2% and 22% for predicting no change", "least_change_taken_as_resolved": "4%"}, "mean coordination number": {"bar": "missed, with an error in a change of 13% (15% among films), against a bar of 10% and 69% for predicting no change", "least_change_taken_as_resolved": "17%"}}}, "atoms_in_the_cell": {"Al": 2, "La": 7, "O": 67, "Ta": 7, "Te": 18}, "density_g_per_cm3": 5.84, "mean_coordination": 5.0, "mean_bond_length_angstrom": 2.139, "formation_energy_ev_per_atom": -2.21, "static_dielectric_constant": 15.677, "refractive_index": 2.032, "tauc_gap_ev": 3.949, "electronic_dielectric_constant": 3.943, "hse06_gap_between_levels_at_gamma_ev": 4.094, "failures": ["It gave no elastic constants. They came out unstable, which this method's noise can cause."], "structure_from_the_learned_potential": {"cubic_cell_side_angstrom": 11.634, "positions_angstrom": {"Al": [[11.599, 0.482, 1.942], [4.285, 10.361, 8.83]], "La": [[4.869, 9.705, 5.543], [10.274, 6.391, 3.452], [4.053, 4.434, 10.162], [1.208, 10.276, 7.26], [5.299, 5.679, 6.431], [10.401, 0.584, 9.957], [9.246, 4.637, 7.717]], "O": [[7.609, 5.37, 5.846], [2.346, 7.372, 2.616], [7.77, 2.961, 8.953], [5.954, 7.716, 1.618], [9.891, 9.872, 9.931], [3.999, 2.045, 9.458], [9.811, 0.798, 1.644], [4.078, 10.023, 2.985], [7.235, 5.967, 8.534], [7.911, 2.553, 6.494], [0.718, 8.598, 5.752], [8.676, 10.241, 3.259], [4.22, 5.934, 0.467], [1.366, 9.834, 9.769], [4.819, 8.843, 9.866], [8.523, 7.383, 2.158], [11.388, 5.234, 8.332], [6.127, 8.621, 4.104], [2.584, 10.649, 5.053], [6.445, 1.597, 10.686], [10.972, 8.619, 3.257], [11.457, 8.331, 8.149], [1.1, 1.503, 6.691], [5.534, 3.774, 7.766], [6.2, 3.231, 4.607], [1.036, 6.048, 4.746], [3.365, 4.552, 5.189], [10.436, 6.512, 6.103], [2.247, 4.8, 2.586], [11.536, 5.883, 1.518], [9.443, 2.396, 11.059], [8.282, 9.66, 7.049], [6.261, 7.868, 6.615], [6.684, 10.081, 1.674], [7.571, 2.806, 1.221], [4.736, 5.855, 3.361], [3.327, 9.005, 7.868], [3.6, 7.326, 5.355], [1.247, 0.836, 9.376], [8.204, 0.208, 8.85], [4.878, 0.145, 1.119], [1.819, 0.264, 2.506], [8.893, 4.828, 10.514], [0.2, 11.398, 0.28], [1.992, 3.527, 8.683], [2.549, 1.259, 0.057], [10.512, 2.467, 8.174], [8.547, 4.733, 3.216], [9.304, 7.235, 9.42], [9.899, 3.813, 5.518], [6.432, 4.66, 10.851], [11.335, 11.296, 3.561], [10.764, 11.474, 7.491], [3.856, 11.211, 10.355], [5.902, 0.344, 5.142], [1.967, 3.942, 0.145], [0.397, 2.228, 1.687], [4.484, 2.911, 0.436], [3.307, 11.531, 7.813], [4.211, 6.323, 8.565], [3.531, 2.289, 6.597], [8.593, 8.063, 4.719], [1.734, 5.774, 10.076], [5.836, 10.613, 8.0], [3.97, 1.962, 3.814], [2.521, 9.847, 0.763], [8.443, 2.074, 3.685]], "Ta": [[7.484, 8.733, 2.856], [2.547, 1.607, 8.253], [7.724, 3.098, 10.912], [2.86, 6.256, 4.039], [4.659, 1.276, 11.23], [1.892, 11.005, 11.128], [8.183, 3.817, 4.769]], "Te": [[2.722, 2.781, 5.0], [10.799, 1.506, 6.592], [3.338, 7.778, 9.376], [2.255, 2.589, 1.484], [5.925, 1.553, 3.744], [9.314, 2.565, 2.009], [7.665, 6.275, 10.314], [10.853, 8.268, 9.926], [8.146, 7.694, 6.528], [5.646, 5.854, 1.706], [4.85, 9.829, 1.181], [1.724, 6.005, 1.145], [2.076, 10.191, 3.271], [0.588, 6.878, 6.518], [6.529, 2.172, 7.723], [10.219, 9.933, 4.314], [0.592, 4.325, 9.733], [7.549, 10.123, 8.772]]}}, "structure_relaxed_by_dft": {"cubic_cell_side_angstrom": 11.72, "positions_angstrom": {"Al": [[11.705, 0.489, 1.877], [4.203, 10.395, 8.925]], "La": [[4.873, 9.784, 5.631], [10.321, 6.489, 3.501], [4.06, 4.507, 10.306], [1.197, 10.396, 7.247], [5.401, 5.661, 6.484], [10.49, 0.575, 10.027], [9.347, 4.685, 7.77]], "O": [[7.691, 5.32, 5.89], [2.434, 7.39, 2.679], [7.83, 2.985, 8.98], [5.944, 7.76, 1.73], [9.967, 9.929, 10.006], [4.012, 2.104, 9.562], [9.917, 0.852, 1.552], [4.095, 10.142, 2.981], [7.285, 5.98, 8.552], [7.997, 2.501, 6.527], [0.702, 8.668, 5.787], [8.707, 10.311, 3.24], [4.283, 5.904, 0.597], [1.574, 9.968, 9.725], [4.388, 8.802, 9.935], [8.517, 7.415, 2.272], [11.473, 5.349, 8.479], [6.136, 8.716, 4.188], [2.585, 10.728, 5.037], [6.513, 1.64, 10.756], [11.009, 8.722, 3.271], [11.506, 8.442, 8.191], [1.106, 1.496, 6.788], [5.616, 3.743, 7.758], [6.306, 3.201, 4.63], [1.081, 6.112, 4.832], [3.388, 4.545, 5.255], [10.526, 6.563, 6.143], [2.297, 4.827, 2.647], [11.696, 5.965, 1.668], [9.531, 2.425, 11.018], [8.258, 9.745, 7.143], [6.32, 7.908, 6.672], [6.686, 10.151, 1.75], [7.73, 2.858, 1.187], [4.813, 5.857, 3.463], [3.424, 9.129, 7.662], [3.655, 7.325, 5.437], [1.26, 0.89, 9.501], [8.226, 0.173, 8.946], [4.951, 0.155, 1.109], [1.825, 0.255, 2.522], [8.934, 4.882, 10.558], [0.244, 11.469, 0.224], [1.983, 3.571, 8.732], [2.614, 1.255, 0.067], [10.616, 2.519, 8.227], [8.692, 4.749, 3.29], [9.309, 7.321, 9.45], [9.997, 3.796, 5.62], [6.481, 4.687, 10.889], [11.351, 11.406, 3.476], [10.847, 11.609, 7.593], [3.949, 11.316, 10.452], [5.907, 0.347, 5.215], [2.017, 3.956, 0.167], [0.449, 2.227, 1.634], [4.525, 2.928, 0.451], [3.278, 11.634, 7.936], [4.233, 6.334, 8.568], [3.54, 2.291, 6.675], [8.626, 8.191, 4.799], [1.829, 5.796, 10.162], [5.822, 10.623, 8.182], [4.024, 1.995, 3.905], [2.566, 9.975, 0.763], [8.595, 2.08, 3.677]], "Ta": [[7.479, 8.795, 2.928], [2.554, 1.649, 8.352], [7.818, 3.119, 10.952], [2.919, 6.258, 4.127], [4.725, 1.309, 11.295], [1.959, 11.109, 11.161], [8.29, 3.79, 4.818]], "Te": [[2.748, 2.778, 5.081], [10.888, 1.538, 6.668], [3.111, 7.774, 9.027], [2.302, 2.593, 1.473], [5.938, 1.535, 3.808], [9.436, 2.593, 2.026], [7.655, 6.277, 10.339], [10.861, 8.3, 9.941], [8.189, 7.815, 6.594], [5.713, 5.899, 1.805], [4.873, 9.948, 1.189], [1.784, 6.057, 1.254], [2.115, 10.27, 3.251], [0.577, 6.961, 6.552], [6.62, 2.162, 7.761], [10.269, 10.076, 4.27], [0.635, 4.397, 9.816], [7.556, 10.192, 8.882]]}}, "run_times": ["melt and quench on the learned potential PET-MAD-S 1.6 (with VASP's single points, to correct its pressure), 6 runs (101 to 102 atoms): 3,785 to 9,733 s each on 4 vCPUs (AMD EPYC, Intel Xeon).", "r²SCAN+rVV10 relaxation in VASP, 6 runs (101 to 102 atoms): 775 to 3,683 s each on 16 vCPUs (AMD EPYC, Intel Xeon).", "r²SCAN response to a field in VASP, 4 runs (101 atoms): 2,128 to 4,049 s each on 16 vCPUs (AMD EPYC, Intel Xeon).", "r²SCAN+rVV10 force constants in VASP, 4 runs (101 atoms): 911 to 1,206 s each on 16 vCPUs (AMD EPYC).", "r²SCAN+rVV10 elastic constants in VASP, 5 runs (101 to 102 atoms): 1,471 to 2,557 s each on 16 vCPUs (AMD EPYC, Intel Xeon).", "HSE06 levels in VASP, 4 runs (101 atoms): 305 to 413 s each on 16 vCPUs (AMD EPYC, Intel Xeon).", "r²SCAN optical spectrum in VASP, 4 runs (101 atoms): 1,098 to 1,522 s each on 16 vCPUs (AMD EPYC, Intel Xeon).", "r²SCAN+rVV10 elastic constants in VASP, with no result: 1,980 s on 16 vCPUs (AMD EPYC)."]}